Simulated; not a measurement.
{"formula": "ZrO2", "space_group": "Fm-3m", "property": "effective masses", "method": {"name": "r²SCAN without spin–orbit coupling or phonons, as the bare bands' conductivity masses, averaged over each edge's carriers at 300 K", "program": "The DFT code and BoltzTraP2 26.3.1", "known_error": "In our tests against HSE06 with spin–orbit coupling, r²SCAN's mean masses were 8% off for the electrons of 12 semiconductors and 13% off for the holes of nine, which were mostly too light."}, "notes": ["The distance to the next band is the least at one k-point, among the states within 0.1 eV of the edge.", "The remaining notes are on the crystal's structure and ground state.", "A real form can lie above another if it is made at high pressure or temperature. DFT can also misrank two forms, as r²SCAN puts rutile above anatase, and hcp Co above bcc.", "The gap in r²SCAN is typically 20 to 30% too narrow, by our tests."], "structure": {"cell": {"a": 5.089}, "sites": [["Zr", "4a", 0, 0, 0], ["O", "8c", 0.25, 0.25, 0.25]], "relaxed_in": "r²SCAN", "starting_structure": "a measured one from the Crystallography Open Database"}, "values": {"electron_mass_mₑ": 1.0, "electron_density_of_states_mass_mₑ": 1.7, "effective_density_of_conduction_states_at_300_K_per_cm3": 5.7e+19, "conduction_bottom_at": "Γ", "distance_to_the_next_conduction_band_eV": 0.0, "hole_mass_mₑ": 0.73, "hole_density_of_states_mass_mₑ": 2.9, "effective_density_of_valence_states_at_300_K_per_cm3": 1.2e+20, "valence_top_at": "X", "distance_to_the_next_valence_band_eV": 1.31}, "ground_state": {"method": "r²SCAN", "program": "dft", "energy_above_hull_meV_per_atom": 56, "magnetic_order": "none"}, "notes_on_the_results": {"notes": ["Two bands meet at the conduction bottom.", "The remaining notes are on the crystal's structure and ground state.", "The crystal lies 56 meV per atom above another structure of this formula, a measured one (COD 2300296) in space group P2_1/c."]}, "run_times": {"this_property": ["r²SCAN single point with band energies, 6 runs (3 atoms, 7×7×7 k-mesh): from 3 s (bands at 72 k-points) to 4 s (bands at 250 k-points) on 4 vCPUs, summing to 19 s.", "BoltzTraP2, band interpolation and Boltzmann transport (3 atoms, 3 bands, 700 irreducible k-points): 89 s on 4 vCPUs (AMD EPYC).", "Together these used 7.2 vCPU-minutes."]}}